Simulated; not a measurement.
{"formula": "BaCuGe", "space_group": "Pnma", "property": "plasma frequency and Fermi velocity", "method": {"name": "r²SCAN", "program": "The DFT code and BoltzTraP2 26.3.1", "known_error": "In our tests on 28 metals, its plasma frequencies missed the measured ones by 13% in the median and were mostly too high, most of all in the magnets Fe and FeSn, at 1.7 and 2.6 times the measured."}, "notes": ["BoltzTraP2 interpolated the bands from 300 irreducible k-points. The sums over the Fermi surface are at 300 K, without spin–orbit coupling. The plasma frequency is Drude's, unscreened. All electrons are taken to have one mean free path λ, which isn't calculated. Correlations that make electrons heavier are left out."], "caution": "Some of these results are doubtful; see the notes after them.", "structure": {"cell": {"a": 7.732, "b": 4.245, "c": 9.884}, "sites": [["Ba", "4c", 0.0006, 0.25, 0.1974], ["Cu", "4c", 0.1036, 0.25, 0.5194], ["Ge", "4c", 0.298, 0.25, 0.94]], "relaxed_in": "r²SCAN", "starting_structure": "a calculated one from the Open Quantum Materials Database"}, "values": {"plasma_frequency_eV": 2.31, "rms_fermi_velocity_1e5_m_per_s": 3.24, "resistivity_times_mean_free_path_1e-16_ohm_m2": 33.6, "lowest_plasma_frequency_eV": 0.93, "highest_plasma_frequency_eV": 3.75, "resistivity_times_mean_free_path_along_best_axis_1e-16_ohm_m2": 13.3, "resistivity_times_mean_free_path_along_worst_axis_1e-16_ohm_m2": 160}, "ground_state": {"method": "r²SCAN", "program": "dft", "energy_above_hull_meV_per_atom": 62, "magnetic_order": "none"}, "notes_on_the_results": {"notes": ["The plasma frequency is 3.75 eV along b, 1.04 along a and 0.93 along c, with a root mean square of 2.31. On their own k-mesh, these sums have 0.53 states per eV and atom at the Fermi level.", "The resistivity times λ is 13.3 × 10⁻¹⁶ Ω m² along b, 124 along a and 160 along c, with a harmonic mean of 33.6.", "Its free electrons move almost only along one direction. Such a metal often opens a gap by a Peierls distortion, which needs a larger cell or less symmetry than the relaxation allows.", "The remaining notes are on the crystal's structure and ground state.", "Another structure of this formula, one from Alexandria in space group P2_13, lies 21 meV per atom below the crystal."]}, "run_times": {"this_property": ["r²SCAN single point with band energies, 5 runs (12 atoms, 144 k-points): from 15 s (bands at 54 k-points) to 30 s (bands at 320 k-points) on 16 vCPUs (AMD EPYC), summing to 1.8 min.", "BoltzTraP2, band interpolation and Boltzmann transport, 3 runs (12 atoms, 6 bands): from 3 s (54 irreducible k-points) to 4 s (300 irreducible k-points) on 4 vCPUs (AMD EPYC), summing to 10 s.", "Together these used 29 vCPU-minutes."]}}